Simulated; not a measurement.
{"formula": "InPS4", "space_group": "I-4", "property": "the band gap in LAK, TASK, mTASK or HLE17, semilocal stand-ins for a hybrid", "method": {"name": "a meta-GGA made for gaps, starting from the crystal as relaxed in r²SCAN", "program": "VASP 6.6.1", "settings": {"functional": "LAK"}, "run_in": "LAK", "in_general": "Each meta-GGA is self-consistent on the ground state's structure and magnetic order, without spin–orbit coupling. In our tests against measured gaps, mean errors for s–p semiconductors and wide-gap insulators were: TASK +0.1 and −0.5 eV, mTASK +0.4 and +0.5, LAK −0.2 and −2.4, HLE17 −0.3 and −1.7, and r²SCAN −0.6 and −2.5. All were low for oxides with empty d shells, and TASK averaged −0.7 in oxides and fluorides. VASP gives the levels, and our own scripts find the band edges. Any check in GPAW calls Libxc through a wrapper of our own for LAK and HLE17, and makes some of its PAW files afresh."}, "structure": {"cell": {"a": 5.757, "c": 9.043}, "sites": [["In", "2a", 0, 0, 0], ["P", "2c", 0, 0.5, 0.25], ["S", "8g", 0.1953, 0.2688, 0.3693]], "relaxed_in": "r²SCAN", "starting_structure": "a measured one from the Crystallography Open Database"}, "values": {"band_gap_in_LAK_in_eV": 3.19, "excess_of_the_least_direct_gap_over_the_band_gap_in_LAK_in_eV": 0.05}, "notes_on_the_results": {"notes": ["Band gap in LAK, by VASP, on the structure that r²SCAN gave: 3.19 eV, indirect, from the zone-boundary point k = (0.5, 0.5, 0) to Γ. The least direct gap is 3.24 eV, at the zone-boundary point k = (0.5, 0.5, 0). Here k is in the reciprocal axes of the conventional cell.", "Band gap in r²SCAN itself, by our DFT code in the ground state: 2.87 eV, indirect, from the zone-boundary point k = (0.5, 0.5, 0) to Γ."]}, "run_times": {"this_calculation": ["VASP, LAK ground state and band-edge search (6 atoms, 4×4×4 k-mesh): 2.4 min on 16 vCPUs (Intel Xeon)."]}}